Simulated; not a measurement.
{"material": "amorphous Hf₆₉Nb₂₅Bi₆ oxide", "family": "optical oxide films and glasses", "design": {"base": "Hf", "second": "Bi", "second_percent": 6, "third": "Nb", "third_percent": 25, "fourth": null, "fourth_percent": 0}, "nominal_atomic_percent": {"Bi": 1.94, "Hf": 22.29, "Nb": 8.08, "O": 67.69}, "method": "One cell of this glass, which learned potentials quenched from the melt and DFT then relaxed. One cell's values scatter about the glass's. Springs kept the hot anions from pairing. So fast a quench leaves more disorder than a real glass has, and the composition may really crystallise or unmix. VASP then calculated the cells in r²SCAN+rVV10 at one k-point, without spin. A cell counts as relaxed if no force is over 0.15 eV/Å. A learned potential proposes how the ions follow a strain or a field, and directions in which it slides are pinned. That can leave one cell's modulus a fifth too high. The moduli are Voigt's averages, an upper bound. Neighbours are counted within 1.32 times the cation's usual distance to its three nearest anions, and their means are over the cations. The mean bond length averages each kind of bond's median. The formation energy is from the elements' crystals and molecules, whose runs had their own cutoff and k-meshes, with no correction. The electrons' responses are plain r²SCAN's. The spectrum is of independent electrons on a finer mesh, with the empty bands raised by HSE06's shift. Tauc's line is fitted where α is 30,000 to 200,000 per cm, and no gap is given where it ends well below the cells' lowest transitions. The index is at 633 nm, from ε∞ in a finite field, with that spectrum's dispersion.", "check_against_measurements": {"summary": "Against measurements on dense films and bulk glasses of oxides and oxynitrides, this method's mean error, and its root-mean-square error in a change, were: density 1% low and 5% (45 cases); Young's modulus 18% low and 21% (29 cases); index 1% high and 3% (34 cases); dielectric constant κ 3% low and 37% (76 cases); Tauc gap 13% low and 23% (31 cases, and 1 with no value). Over amorphous materials of all sorts, they were 1% high and 2% for 50 bond lengths, and 1% high and 13% for 53 coordination numbers. No formation energy or thermal conductivity was compared.", "properties": {"density": {"bar": "met", "least_change_taken_as_resolved": "12%"}, "Young's modulus": {"bar": "missed, with an error in a change of 21% (23% among films), against a bar of 11% and 64% for predicting no change", "least_change_taken_as_resolved": "26%"}, "refractive index": {"bar": "missed, with an error in a change of 4.1% among films, against a bar of 3.5% and 19% for predicting no change", "least_change_taken_as_resolved": "7%"}, "dielectric constant κ": {"bar": "missed, with an error in a change of 37% (45% among films), against a bar of 15% and 90% for predicting no change", "least_change_taken_as_resolved": "57%"}, "Tauc gap": {"bar": "missed, with an error in a change of 23%, against a bar of 9% and 39% for predicting no change", "least_change_taken_as_resolved": "26%"}, "mean bond length": {"bar": "missed, with an error in a change of 2.7% among films, against a bar of 2% and 22% for predicting no change", "least_change_taken_as_resolved": "4%"}, "mean coordination number": {"bar": "missed, with an error in a change of 13% (15% among films), against a bar of 10% and 69% for predicting no change", "least_change_taken_as_resolved": "17%"}}}, "atoms_in_the_cell": {"Bi": 2, "Hf": 22, "Nb": 8, "O": 67}, "density_g_per_cm3": 8.077, "youngs_modulus_gpa": 117.177, "mean_coordination": 6.188, "mean_bond_length_angstrom": 2.09, "formation_energy_ev_per_atom": -3.355, "static_dielectric_constant": 20.271, "refractive_index": 2.162, "tauc_gap_ev": 4.051, "bulk_modulus_gpa": 116.865, "shear_modulus_gpa": 43.956, "electronic_dielectric_constant": 4.493, "hse06_gap_between_levels_at_gamma_ev": 3.945, "failures": [], "structure_from_the_learned_potential": {"cubic_cell_side_angstrom": 10.858, "positions_angstrom": {"Bi": [[9.293, 8.098, 9.191], [10.619, 10.394, 1.17]], "Hf": [[0.193, 5.217, 5.488], [7.674, 10.481, 4.062], [5.888, 6.651, 3.585], [7.803, 1.605, 1.791], [3.64, 2.424, 7.07], [1.962, 6.183, 8.992], [3.413, 4.436, 3.955], [0.457, 3.534, 2.441], [6.586, 8.381, 7.017], [8.382, 4.536, 1.439], [0.703, 6.905, 1.029], [0.131, 3.582, 8.302], [2.086, 1.977, 9.927], [3.252, 9.529, 7.294], [6.027, 9.752, 10.024], [9.579, 2.146, 5.14], [6.237, 2.769, 4.498], [7.226, 0.889, 7.195], [4.652, 5.883, 6.537], [10.835, 0.225, 8.224], [3.918, 4.904, 0.733], [5.746, 2.375, 10.179]], "Nb": [[2.876, 9.628, 10.395], [8.055, 8.242, 1.849], [8.092, 5.183, 6.87], [2.89, 8.036, 3.899], [10.79, 8.997, 5.621], [3.078, 1.767, 2.111], [6.215, 6.055, 9.802], [1.965, 0.306, 4.695]], "O": [[1.299, 10.032, 6.704], [1.674, 2.231, 7.767], [10.058, 3.719, 3.972], [1.64, 4.094, 9.662], [10.033, 9.225, 7.482], [6.849, 2.129, 8.622], [0.669, 7.342, 5.519], [4.551, 8.011, 6.929], [10.454, 5.291, 1.572], [5.214, 6.508, 0.383], [3.419, 4.144, 6.093], [7.237, 10.022, 8.368], [6.284, 5.363, 7.721], [7.285, 8.467, 0.246], [0.186, 0.756, 5.244], [9.575, 2.87, 1.426], [3.73, 5.831, 8.275], [7.764, 3.657, 5.824], [0.869, 5.435, 7.471], [6.905, 8.629, 3.306], [9.284, 1.176, 7.25], [1.339, 2.017, 1.121], [10.085, 10.184, 9.965], [4.218, 2.753, 0.812], [8.358, 10.224, 1.893], [9.147, 1.104, 3.347], [9.204, 5.878, 5.509], [4.445, 9.046, 0.244], [1.869, 0.036, 9.125], [3.483, 6.482, 4.851], [6.339, 6.965, 5.512], [5.487, 4.758, 4.754], [6.707, 10.008, 5.852], [3.966, 2.225, 9.028], [1.681, 7.252, 2.714], [2.483, 8.334, 8.832], [7.412, 3.435, 2.92], [3.114, 0.539, 0.358], [1.101, 9.508, 4.016], [7.703, 1.331, 5.251], [4.458, 10.244, 8.765], [2.439, 6.201, 0.179], [6.427, 1.006, 3.129], [6.099, 7.814, 9.01], [0.173, 6.954, 9.863], [6.477, 0.61, 0.19], [8.192, 7.208, 7.468], [4.61, 5.368, 2.542], [3.235, 9.39, 5.204], [9.235, 9.247, 4.659], [9.951, 8.207, 1.467], [9.135, 4.533, 8.231], [5.217, 4.391, 10.017], [2.515, 4.002, 2.039], [7.867, 5.705, 10.596], [7.602, 6.343, 2.42], [1.463, 8.999, 0.618], [10.843, 1.91, 9.511], [3.182, 0.736, 6.127], [1.706, 2.061, 3.645], [7.238, 3.136, 0.47], [3.083, 0.115, 3.016], [1.429, 4.848, 4.017], [5.508, 2.002, 6.314], [4.456, 8.033, 2.993], [10.714, 3.404, 6.33], [4.287, 2.627, 3.595]]}}, "structure_relaxed_by_dft": {"cubic_cell_side_angstrom": 10.819, "positions_angstrom": {"Bi": [[9.265, 8.154, 9.159], [10.605, 10.394, 1.153]], "Hf": [[0.192, 5.198, 5.448], [7.598, 10.438, 4.057], [5.824, 6.642, 3.581], [7.768, 1.603, 1.792], [3.604, 2.434, 7.05], [1.96, 6.175, 8.949], [3.399, 4.427, 3.94], [0.445, 3.515, 2.432], [6.569, 8.34, 7.002], [8.344, 4.53, 1.467], [0.685, 6.881, 1.013], [0.126, 3.579, 8.265], [2.084, 1.971, 9.912], [3.275, 9.499, 7.255], [6.031, 9.715, 10.002], [9.516, 2.15, 5.137], [6.203, 2.748, 4.494], [7.206, 0.886, 7.197], [4.635, 5.859, 6.518], [0.051, 0.297, 8.102], [3.892, 4.871, 0.719], [5.725, 2.367, 10.155]], "Nb": [[2.868, 9.578, 10.342], [8.032, 8.21, 1.878], [8.066, 5.193, 6.82], [2.866, 8.032, 3.85], [10.736, 8.952, 5.575], [3.061, 1.741, 2.123], [6.183, 6.034, 9.764], [1.952, 0.294, 4.717]], "O": [[1.343, 9.967, 6.637], [1.623, 2.15, 7.702], [10.006, 3.728, 3.961], [1.676, 4.057, 9.607], [10.005, 9.263, 7.411], [6.84, 2.138, 8.612], [0.708, 7.31, 5.479], [4.537, 7.957, 6.907], [10.413, 5.262, 1.559], [5.147, 6.5, 0.356], [3.361, 4.154, 6.073], [7.274, 9.973, 8.36], [6.274, 5.357, 7.697], [7.273, 8.431, 0.264], [0.143, 0.696, 5.303], [9.524, 2.836, 1.424], [3.752, 5.795, 8.285], [7.761, 3.639, 5.794], [0.884, 5.412, 7.43], [6.846, 8.588, 3.319], [9.241, 1.244, 7.243], [1.302, 1.97, 1.141], [10.121, 10.195, 9.887], [4.177, 2.712, 0.801], [8.293, 10.191, 1.907], [9.101, 1.091, 3.361], [9.173, 5.897, 5.46], [4.44, 9.006, 0.23], [1.924, 0.024, 9.054], [3.545, 6.48, 4.784], [6.345, 6.907, 5.509], [5.451, 4.718, 4.758], [6.651, 9.98, 5.858], [3.943, 2.215, 8.995], [1.654, 7.204, 2.707], [2.482, 8.288, 8.781], [7.382, 3.416, 2.942], [3.075, 0.514, 0.38], [1.1, 9.469, 3.988], [7.65, 1.319, 5.251], [4.501, 10.215, 8.707], [2.407, 6.154, 0.174], [6.369, 0.998, 3.133], [6.087, 7.801, 8.982], [0.177, 6.946, 9.812], [6.451, 0.609, 0.209], [8.192, 7.203, 7.433], [4.616, 5.314, 2.518], [3.258, 9.357, 5.172], [9.188, 9.184, 4.595], [9.915, 8.188, 1.455], [9.108, 4.546, 8.188], [5.199, 4.361, 9.987], [2.504, 3.951, 2.03], [7.827, 5.687, 10.593], [7.544, 6.315, 2.435], [1.467, 8.96, 0.629], [0.013, 1.911, 9.482], [3.202, 0.734, 6.104], [1.665, 2.032, 3.676], [7.179, 3.144, 0.505], [3.064, 0.088, 3.028], [1.422, 4.835, 3.972], [5.476, 2.027, 6.332], [4.418, 8.016, 2.916], [10.701, 3.386, 6.293], [4.248, 2.601, 3.596]]}}, "run_times": ["melt and quench on the learned potential PET-MAD-S 1.6 (with VASP's single points, to correct its pressure), 6 runs (99 atoms): 6,188 to 8,534 s each on 4 vCPUs (AMD EPYC).", "r²SCAN+rVV10 relaxation in VASP, 6 runs (99 atoms): 338 to 886 s each on 16 vCPUs (AMD EPYC, Intel Xeon).", "r²SCAN response to a field in VASP, 4 runs (99 atoms): 2,414 to 3,057 s each on 16 vCPUs (AMD EPYC).", "r²SCAN response to a field in VASP (again, by damped steps, as the Born charges had missed their sum rule), 2 runs (99 atoms): 4,885 to 5,458 s each on 16 vCPUs (AMD EPYC).", "r²SCAN+rVV10 force constants in VASP, 4 runs (99 atoms): 699 to 1,192 s each on 16 vCPUs (AMD EPYC, Intel Xeon).", "r²SCAN+rVV10 elastic constants in VASP, 6 runs (99 atoms): 934 to 2,097 s each on 16 vCPUs (AMD EPYC, Intel Xeon).", "HSE06 levels in VASP, 4 runs (99 atoms): 186 to 452 s each on 16 vCPUs (AMD EPYC, Intel Xeon).", "r²SCAN optical spectrum in VASP, 4 runs (99 atoms): 591 to 885 s each on 16 vCPUs (AMD EPYC, Intel Xeon)."]}